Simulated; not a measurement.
{"formula": "Sr3Ga2O6", "space_group": "I4/mmm", "property": "point defect", "of": {"defect": "Mg on Ga's site"}, "method": {"name": "r²SCAN supercell at one k-point, searched from several starting structures in PBEsol, corrected for its size, and set against HSE06's band edges", "program": "VASP 6.6.1, with our DFT code for the band edges and the permittivity, and pydefect 0.10.1 for the correction", "known_error": "Twenty-four acceptors' levels were 0.26 eV from measured ones on average, and mostly too deep; formation energies were 0.5 eV off for Schottky and Frenkel pairs, nearly all in halides, and a like calculation of neutral oxygen vacancies was 0.8 eV off."}, "notes": ["Charges from +1 to −1 were calculated, in a supercell of 99 atoms whose images lie 11.6 Å apart. There, at one mean-value k-point, away from Γ, VASP relaxed ten defect structures with PBEsol, and then, with r²SCAN, the best at each charge that the defect held. A relaxation stops, often at its first step in the second functional, once it is predicted to gain under 4 meV more in the first or 8 meV in the second, and that gain is counted. One that runs out of steps may have up to 50 meV left. The size correction (after Kumagai and Oba) uses a static permittivity of 11.2 to 17.3 by axis.", "Only the nearest neighbours are listed, so longer bonds may be left out.", "The remaining notes are on the crystal's structure and ground state.", "The gap in r²SCAN is typically 20 to 30% too narrow, by our tests."], "caution": "Some of these results are doubtful; see the notes after them.", "values": {"stable_charges": null, "transition_levels": null, "formation_energy_with_fermi_level_at_valence_band_top_eV": null, "formation_energy_with_fermi_level_in_mid_gap_eV": null}, "structure": {"cell": {"a": 3.851, "c": 20.169}, "sites": [["Sr", "2a", 0, 0, 0], ["Sr", "4e", 0, 0, 0.1816], ["Ga", "4e", 0, 0, 0.3962], ["O", "4e", 0, 0, 0.3037], ["O", "8g", 0, 0.5, 0.0845]], "relaxed_in": "r²SCAN", "starting_structure": "a calculated one from the Open Quantum Materials Database"}, "ground_state": {"method": "r²SCAN", "program": "our DFT code", "energy_above_hull_meV_per_atom": 16, "magnetic_order": "none"}, "notes_on_the_results": {"notes": ["The band edges are HSE06's, by our DFT code, 2.8 eV apart. Aligned by the mean electrostatic potential, HSE06's valence-band top lies 0.83 eV below r²SCAN's, and its conduction-band bottom 0.26 eV above r²SCAN's, whose gap is 1.75 eV with the supercell's settings. Unless it is said below, a deep level stays put while those edges move, so its depth changes by that edge's shift.", "The defect's levels aren't settled, since at a charge of +1 a run didn't finish or didn't settle.", "The study goes on without counting those runs of the defect, so none of the numbers below is settled. As the Fermi level rises through the gap, the defect's charge goes from 0 to −1. (0/−1) lies 0.64 eV above the valence-band top and 2.21 eV below the conduction-band bottom: its hole traps itself on a single O (one with 1 Ga, 1 Mg and 4 Sr neighbours). That comes from the closed shell's own orbital, counted from the band edge, which avoids the self-interaction that spreads such a carrier. This level moves with that edge, so HSE06's shift is no part of its depth.", "At a charge of −1, it has 5 O at 1.97 to 2.03 Å, where Ga had 5 O at 1.87 to 1.96 Å. At a charge of 0 the defect has the trapped hole. 47% of its orbital is on one O, with 26% in all on two more O nearby. The first O's bond to Ga, of 1.90 Å, lengthens by 0.05 Å, its bond to Mg, of 2.03 Å, lengthens by 0.05 Å, and its 4 bonds to Sr, of 2.53 to 2.73 Å, lengthen by between 0.05 and 0.08 Å.", "Formation energy, not settled: 0.07 eV with the Fermi level in mid-gap (0.85 eV at the valence-band top and −1.36 eV at the conduction-band bottom), under the conditions of growth that favour the defect most, with chemical potentials, counted from the elements at 0 K, of −4.85 eV for Mg and −4.08 eV for Ga, in equilibrium with O₂ gas at 1000 K and 1 bar, solid Sr₄Ga₂O₇ (structure by analogy), solid Sr₂Ga₂O₅ from the Materials Project and solid MgO from the Materials Project. Where the energy is below zero, the defect would form until it had moved the Fermi level. These energies put the crystal 16 meV per atom above its competing phases of other formulas, which is within the functional's error, so it is taken as level with them, which narrows the chemical potentials' range or fixes them.", "At a charge of 0 the defect can capture an electron from the conduction-band bottom, which frees 2.21 eV. Its luminescence isn't settled, since its levels aren't, so these numbers are only for information. The atoms then move, by 2.0 amu^½ Å in mass-weighted distance, and give 0.78 eV to phonons, so the emission peaks at 1.43 eV. Of that relaxation, 0.33 eV is the correction for the cell's size, mostly for the ions' polarisation beyond it. The motion and its forces are only those within the cell. By the forces that set off that motion, the phonons' mean energy is 53 meV, and so the Huang–Rhys factor is 15. That makes the band 0.48 eV wide at half its height in the cold, and 0.55 eV at 300 K. The two states' parabolas cross 0.65 eV up, which is the classical barrier to capture without light. Any error in HSE06's gap passes into these energies.", "At a charge of +1 at least one starting structure didn't settle, or rearranged the whole cell, and is left out."]}, "run_times": {"this_property": ["Our DFT code, r²SCAN single point (11 atoms, 72 k-points): 7 s on 4 vCPUs (AMD EPYC).", "Our DFT code, HSE06 single point with band energies (11 atoms, 72 k-points, bands at 1 k-point): 27 s on 16 vCPUs (AMD EPYC).", "Our DFT code, r²SCAN single point with band energies (11 atoms, 144 k-points, bands at 4 k-points): 6 s on 4 vCPUs (AMD EPYC).", "Our DFT code, r²SCAN DFPT Γ-point phonons, permittivity and Born charges with their ground state (11 atoms, 100 k-points, further k-points of its own for the field's response): 22 s on 16 vCPUs (AMD EPYC).", "pydefect, finite-size charge corrections, 15 runs: 2 to 3 s each on 4 vCPUs (Intel Xeon), summing to 33 s.", "Its runs, timed or not, include those on the perfect crystal, and any on an element, but not those behind its hull of competing phases."]}}